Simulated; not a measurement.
{"formula": "BeSiAsP", "space_group": "Cc", "property": "surface energy and band edges", "of": {"face": "(0 0 1)", "terminations": ["AsP, with BeSi at 1.30 Å beneath it as cut", "BeSi, with AsP at 1.30 Å beneath it as cut"]}, "method": {"name": "r²SCAN on a slab", "program": "dft"}, "notes": ["The cut breaks 3.7 Be–As (2.26 Å), 3.7 Be–P (2.18 Å), 3.7 Si–As (2.35 Å) and 3.7 Si–P (2.26 Å) bonds per nm², for the two new faces together.", "The slab's two sides differ, so its energy and stress are their means, and any pair of numbers is in the order of the terminations.", "The slab is bare and stoichiometric. A learned potential (PET-OMat) chose its cut.", "The remaining notes are on the crystal's structure and ground state.", "The gap in r²SCAN is typically 20 to 30% too narrow, by our tests."], "caution": "Some of these results are doubtful; see the notes after them.", "structure": {"cell": {"a": 7.39, "b": 7.39, "c": 6.372, "beta": 125.22}, "sites": [["Be", "4a", 0, 0.133, 0], ["Si", "4a", 0.0134, 0.3807, 0.4999], ["As", "4a", 0.1241, 0.1164, 0.7501], ["P", "4a", 0.1392, 0.3685, 0.2499]], "relaxed_in": "r²SCAN", "starting_structure": "a calculated one from the Open Quantum Materials Database", "slab": {"atoms": 32, "thickness_A": 20.8, "surface_cell": {"a": 5.23, "b": 5.23, "gamma": 90.0}}}, "values": {"mean_surface_energy_J_per_m2": null, "ionisation_energy_eV": null, "electron_affinity_eV": null}, "ground_state": {"method": "r²SCAN", "program": "dft", "energy_above_hull_meV_per_atom": 4, "magnetic_order": "none"}, "notes_on_the_results": {"notes": ["As cut, the slab has an electric field inside, from a polar cut or from charge that passes between its sides, and it wasn't relaxed. Another termination of this face needn't have one. Such a field tilts a slab's levels, and makes its energy depend on its thickness. So its figures are unreliable, and none is given as a value."], "on_the_method": {"known_error": "None applies, since it gives no value."}}, "run_times": {"this_property": ["The learned potential PET-OMat, first guess at the structure, which DFT may not use (8 atoms): 8 s on 4 vCPUs (AMD EPYC).", "The learned potential PET-OMat, screening and relaxations of candidate slabs, 3 runs (at most 128 atoms): from 40 s (1 face) to 4.5 min (14 faces) on 16 vCPUs, summing to 6.4 min.", "r²SCAN relaxation in a fixed cell, 16 runs (cell with vacuum): from 13 s (24 atoms, 9 k-points, 6 steps) to 3.6 min (80 atoms, 28 k-points, 5 steps) on 16 vCPUs (AMD EPYC), summing to 15 min.", "r²SCAN single point, 10 runs: from 9 s (8 atoms, 80 k-points) to 35 s (24 atoms, 16 k-points, cell with vacuum) on 4 vCPUs (AMD EPYC), summing to 3.0 min.", "r²SCAN single point, 34 runs: from 10 s (16 atoms, 72 k-points) to 4.5 min (80 atoms, 55 k-points, cell with vacuum) on 16 vCPUs (AMD EPYC), summing to 34 min.", "r²SCAN single point with band energies, 5 runs (cell with vacuum): from 51 s (40 atoms, 16 k-points, bands at 20 k-points) to 3.8 min (80 atoms, 15 k-points, bands at 17 k-points) on 16 vCPUs (AMD EPYC), summing to 8.7 min.", "r²SCAN single point with band energies, 2 runs (8 atoms, bands at 1 k-point): 7 s (60 k-points) and 9 s (5×5×5 k-mesh) on 4 vCPUs (AMD EPYC).", "HSE06 single point with band energies, 2 runs (8 atoms, 5×5×5 k-mesh): 16 s (bands at 2 k-points) and 34 s (bands at 1 k-point) on 16 vCPUs (AMD EPYC).", "HSE06 single point, 7 runs (cell with vacuum): from 72 s (24 atoms, 4 k-points) to 28 min (48 atoms, 8 k-points) on 16 vCPUs (AMD EPYC), summing to 82 min.", "Together these used 39 vCPU-hours.", "These runs were for 8 cuts of its faces together."]}}